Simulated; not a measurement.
{"formula": "TiTaC2", "space_group": "P4/mmm", "property": "surface energy and work function", "of": {"face": "(1 0 0)", "termination": "half a plane of TaC, with TiC at 1.56 Å beneath it as cut"}, "method": {"name": "r²SCAN on a slab", "program": "dft", "known_error": "In our r²SCAN tests, work functions were 0.2 eV too low on average and up to 0.7 (37 faces of 16 crystals), and five elements' mean surface energies within 21% of measurement; compounds' are untested."}, "notes": ["The surface stress is rough: in our test on one face of a metal, it went from 0.8 to 1.9 N/m with the mesh and the thickness.", "The cut leaves half of one plane on each side, and a face that ends in a whole plane can have very different values.", "The slab is bare and stoichiometric. A learned potential (PET-OMat) chose its cut and starting positions, from which r²SCAN relaxed it. A reconstruction may have been missed, and no other thickness was tried.", "The values leave out spin–orbit coupling."], "values": {"surface_energy_J_per_m2": 2.62, "work_function_eV": 3.61, "tensile_surface_stress_averaged_over_directions_N_per_m": 1.0, "outer_atoms_move_out_from_slab_middle_A": {"Ta": -0.25, "C": -0.09}}, "structure": {"cell": {"a": 3.115, "c": 4.391}, "sites": [["Ti", "1a", 0, 0, 0], ["Ta", "1d", 0.5, 0.5, 0.5], ["C", "1b", 0, 0, 0.5], ["C", "1c", 0.5, 0.5, 0]], "relaxed_in": "r²SCAN", "starting_structure": "an ordered model of a disordered alloy, made by putting other elements into a structure from the Materials Project or the Crystallography Open Database and relaxing it with the learned potential PET-OMat", "slab": {"atoms": 40, "thickness_A": 15.6, "surface_cell": {"a": 4.39, "b": 6.23, "gamma": 90.0}}}, "ground_state": {"method": "r²SCAN", "program": "dft", "energy_above_hull_meV_per_atom": 0, "magnetic_order": "none"}, "notes_on_the_results": {"notes": ["The cut breaks 29.2 Ti–Ta (3.11 Å), 14.6 Ta–C (2.20 Å), 14.6 Ta–Ta (3.12 Å), 14.6 Ti–C (2.20 Å) and 7.3 Ti–Ti (3.12 Å) bonds per nm², for the two new faces together."]}, "run_times": {"this_property": ["The learned potential PET-OMat, first guess at the structure, which DFT may not use (4 atoms): 10 s on 4 vCPUs (AMD EPYC).", "The learned potential PET-OMat, screening and relaxations of candidate slabs, 3 runs (at most 112 atoms): from 28 s (1 face) to 57 s (12 faces) on 16 vCPUs, summing to 2.0 min.", "r²SCAN relaxation in a fixed cell, 3 runs (cell with vacuum): from 7 s (16 atoms, 144 k-points, 5 steps) to 37 s (40 atoms, 54 k-points, 7 steps) on 16 vCPUs (AMD EPYC), summing to 66 s.", "r²SCAN single point, 3 runs: from 8 s (8 atoms, 2,457 k-points) to 35 s (40 atoms, 117 k-points, cell with vacuum) on 16 vCPUs, summing to 70 s.", "r²SCAN single point, 3 runs: from 11 s (4 atoms, 4,860 k-points) to 40 s (16 atoms, 324 k-points, cell with vacuum) on 4 vCPUs (Intel Xeon), summing to 82 s.", "Together these used 74 vCPU-minutes.", "These runs were for 3 cuts of its faces together."]}}